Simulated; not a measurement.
{"series": "Core levels of the products of the adsorption of the compounds MH4 on bare Cu(100)", "what_changes": "the central atom M", "about": "These values are gathered from the members' own records, and the series may have further members that aren't given here. A pair of members is compared in the methods that have both. The methods disagree on it if two put it in opposite orders, each by more than any stated margin, and it's otherwise too close to tell if one is within that margin. Signs are counted likewise. A percentage is null where the mean size is within the margin. Agreement between methods doesn't show that they're right.", "quantities": [{"quantity": "shift of the named atom's line from the free molecule's, in eV", "methods_and_checks": ["Plane-wave PAW DFT in VASP 6.6.1, as the difference of total energies with and without a core hole, corrected on a surface for the hole's periodic images. Each functional takes the same structure, which r²SCAN+rVV10 in our DFT code relaxed, mostly from a learned potential's proposal. Each element's binding energies are tied to one measured line, so the functionals' agreement on their size shows little, and it's their changes between members that test them. The runs have a frozen core, and on our test molecules r²SCAN's 2p shifts of Al, Si, P and S were on average 6 to 7% larger than all-electron PySCF's, by up to 0.6 eV, and some metals' were off by as large a share or more. A small shift whose initial- and final-state parts nearly cancel can be off by a larger one. A member with unlike atoms of an element gives the sort that its note names. Unless the quantity names an element, that atom can be of another element from one member to the next, as the one that binds comes first. Outside metals each face has its own zero, its vacuum level, so a change of binding energy between faces includes that of their potentials, and spectra wouldn't show it as it stands. Members can differ in their site and coverage, and their own records have the known errors."], "members": [{"member": "SiH4", "note": "2p3/2 of Si in SiH2, bonded to 2 H, and to 4 Cu of the surface; counted from free SiH4's Si bonded to 4 H; its sort is unchecked against measurements", "r²SCAN": -2.47, "RPBE": -2.64, "PBEsol": -2.31}, {"member": "GeH4", "note": "3d5/2 of Ge in GeH3, bonded to 3 H, and to 4 Cu of the surface; counted from free GeH4's Ge bonded to 4 H; its sort is unchecked against measurements", "r²SCAN": -2.67, "RPBE": -2.79, "PBEsol": -2.53}], "agreement": {"margin": 0.1, "all methods": {"on_each_member's_sign": {"agree": 2, "disagree": 0}, "on_each_pair's_order": {"agree": 1, "disagree": 0}}, "RPBE against r²SCAN": {"on_each_member's_sign": {"agree": 2, "disagree": 0}, "on_each_pair's_order": {"agree": 1, "disagree": 0}, "mean_difference": -0.145, "mean_absolute_difference_as_percent_of_the_mean_size": 5.6, "mean_absolute_difference_in_changes_between_members_as_percent_of_their_mean_size": 25.0}, "PBEsol against r²SCAN": {"on_each_member's_sign": {"agree": 2, "disagree": 0}, "on_each_pair's_order": {"agree": 1, "disagree": 0}, "mean_difference": 0.15, "mean_absolute_difference_as_percent_of_the_mean_size": 5.8, "mean_absolute_difference_in_changes_between_members_as_percent_of_their_mean_size": 10.0}}}, {"quantity": "shift from the substrate's own line, of a surface atom that the species has changed, in eV", "methods_and_checks": ["Plane-wave PAW DFT in VASP 6.6.1, as the difference of total energies with and without a core hole, corrected on a surface for the hole's periodic images. Each functional takes the same structure, which r²SCAN+rVV10 in our DFT code relaxed, mostly from a learned potential's proposal. Each element's binding energies are tied to one measured line, so the functionals' agreement on their size shows little, and it's their changes between members that test them. The runs have a frozen core, and on our test molecules r²SCAN's 2p shifts of Al, Si, P and S were on average 6 to 7% larger than all-electron PySCF's, by up to 0.6 eV, and some metals' were off by as large a share or more. A small shift whose initial- and final-state parts nearly cancel can be off by a larger one. A member with unlike atoms of an element gives the sort that its note names. Unless the quantity names an element, that atom can be of another element from one member to the next, as the one that binds comes first. Outside metals each face has its own zero, its vacuum level, so a change of binding energy between faces includes that of their potentials, and spectra wouldn't show it as it stands. Members can differ in their site and coverage, and their own records have the known errors."], "members": [{"member": "SiH4", "note": "2p3/2 of surface Cu bonded to H and 8 Cu, and to Si of the species; the mean of 1 at 0.13 and 2 at 0.25 in r²SCAN; its sort is unchecked against measurements", "r²SCAN": 0.21, "RPBE": 0.21, "PBEsol": 0.23}, {"member": "GeH4", "note": "2p3/2 of surface Cu bonded to H and 8 Cu, and to Ge of the species; its sort is unchecked against measurements", "r²SCAN": 0.16, "RPBE": 0.16, "PBEsol": 0.17}], "agreement": {"margin": 0.1, "all methods": {"on_each_member's_sign": {"agree": 2, "disagree": 0}, "on_each_pair's_order": {"agree": 0, "disagree": 0, "too_close_to_tell": 1}}, "RPBE against r²SCAN": {"on_each_member's_sign": {"agree": 2, "disagree": 0}, "on_each_pair's_order": {"agree": 0, "disagree": 0, "too_close_to_tell": 1}, "mean_difference": 0.0, "mean_absolute_difference_as_percent_of_the_mean_size": 0.0, "mean_absolute_difference_in_changes_between_members_as_percent_of_their_mean_size": null}, "PBEsol against r²SCAN": {"on_each_member's_sign": {"agree": 2, "disagree": 0}, "on_each_pair's_order": {"agree": 0, "disagree": 0, "too_close_to_tell": 1}, "mean_difference": 0.015, "mean_absolute_difference_as_percent_of_the_mean_size": 8.1, "mean_absolute_difference_in_changes_between_members_as_percent_of_their_mean_size": null}}}]}